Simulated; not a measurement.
{"formula": "Pt2NiGe", "space_group": "Fmmm", "property": "surface energy and work function", "of": {"face": "(0 1 0)", "terminations": ["Ni, with 2 Pt at 0.40 Å beneath it as cut", "Pt2Ge2, with Ni at 1.52 Å beneath it as cut"]}, "method": {"name": "r²SCAN on a slab", "program": "dft", "known_error": "In our r²SCAN tests, work functions were 0.2 eV too low on average and up to 0.7 (37 faces of 16 crystals), and five elements' mean surface energies within 21% of measurement; compounds' are untested."}, "notes": ["The slab has no spin, so any moment that Ni would take up at the face is left out.", "The surface stress is rough: in our test on one face of a metal, it went from 0.8 to 1.9 N/m with the mesh and the thickness.", "The slab's two sides differ, so its energy and stress are their means, and any pair of numbers is in the order of the terminations.", "The slab is bare and stoichiometric. A learned potential (PET-OMat) chose its cut and starting positions, from which r²SCAN relaxed it, with its middle held. A reconstruction may have been missed, and no other thickness was tried.", "The values leave out spin–orbit coupling."], "structure": {"cell": {"a": 7.366, "b": 7.679, "c": 7.848}, "sites": [["Pt", "8f", 0.25, 0.25, 0.25], ["Pt", "8g", 0.1964, 0, 0], ["Ni", "8h", 0, 0.3025, 0], ["Ge", "8i", 0, 0, 0.2661]], "relaxed_in": "r²SCAN", "starting_structure": "a calculated one from the Materials Project", "slab": {"atoms": 24, "thickness_A": 11.5, "surface_cell": {"a": 5.38, "b": 5.38, "gamma": 93.6}}}, "values": {"mean_surface_energy_J_per_m2": 1.96, "work_function_eV": [5.13, 4.84], "mean_tensile_surface_stress_averaged_over_directions_N_per_m": 2.7, "outer_atoms_move_out_from_slab_middle_A": [{"Ni": -0.23}, {"Pt": -0.06, "Ge": 0.05}]}, "ground_state": {"method": "r²SCAN", "program": "dft", "energy_above_hull_meV_per_atom": 16, "magnetic_order": "none"}, "notes_on_the_results": {"notes": ["The cut breaks 13.8 Pt–Ge (2.66 Å), 13.8 Pt–Ni (2.70 to 2.74 Å), 13.8 Pt–Pt (2.77 Å) and 6.9 Ni–Ge (2.38 Å) bonds per nm², for the two new faces together.", "Another cut of this face gives 1.95 J/m²."]}, "run_times": {"this_property": ["The learned potential PET-OMat, first guess at the structure, which DFT may not use (8 atoms): 12 s on 4 vCPUs (AMD EPYC).", "The learned potential PET-OMat, screening and relaxations of candidate slabs, 3 runs (at most 112 atoms): from 44 s (1 face) to 3.0 min (12 faces) on 16 vCPUs, summing to 4.6 min.", "r²SCAN relaxation in a fixed cell, 6 runs (cell with vacuum): from 23 s (24 atoms, 49 k-points, 4 steps) to 45 s (48 atoms, 25 k-points, 5 steps) on 16 vCPUs, summing to 3.6 min.", "r²SCAN single point, 3 runs: from 97 s (8 atoms, 1,815 k-points) to 2.8 min (24 atoms, 121 k-points, cell with vacuum) on 4 vCPUs (AMD EPYC), summing to 6.6 min.", "r²SCAN single point, 8 runs: from 22 s (8 atoms, 2,057 k-points) to 89 s (48 atoms, 64 k-points, cell with vacuum) on 16 vCPUs (AMD EPYC), summing to 5.6 min.", "Together these used 4.1 vCPU-hours.", "These runs were for 6 cuts of its faces together."]}}